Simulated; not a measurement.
{"formula": "Ba2CaCuCr2F14", "space_group": "C2/c", "property": "band gap", "method": {"name": "HSE06, without phonons or spin–orbit coupling", "program": "dft", "known_error": "In our tests on 44 magnetic insulators of 3d metals, HSE06 missed the measured gap, mostly an edge of absorption, by 0.7 eV on average, and was usually too wide."}, "notes": ["Excitations within a partly filled d shell can absorb light far below this gap.", "Coordinates of k are in the reciprocal axes of the conventional cell.", "The remaining notes are on the crystal's structure and ground state.", "r²SCAN+U can choose the wrong magnetic order, or give one to a crystal that really has none."], "caution": "The crystal's structure or ground state is in some doubt; see the notes after the results.", "structure": {"cell": {"a": 13.793, "b": 5.328, "c": 14.72, "beta": 91.5}, "sites": [["Ba", "8f", 0.1898, 0.4345, 0.1207], ["Ca", "4e", 0, 0.9203, 0.25], ["Cu", "4a", 0, 0, 0], ["Cr", "8f", 0.121, 0.4784, 0.3757], ["F", "8f", 0.0088, 0.4303, 0.6555], ["F", "8f", 0.0541, 0.0619, 0.1155], ["F", "8f", 0.0855, 0.2912, 0.4815], ["F", "8f", 0.1224, 0.2016, 0.2932], ["F", "8f", 0.134, 0.2335, 0.9535], ["F", "8f", 0.1596, 0.3054, 0.778], ["F", "8f", 0.2475, 0.0842, 0.5938]], "relaxed_in": "r²SCAN+U (U = 1 eV on Cr)", "starting_structure": "a measured one from the Crystallography Open Database"}, "values": {"band_gap_eV": 4.49, "gap_type": "direct", "valence_top_at": "zone-boundary point k = (0.5, 0.5, 0)", "conduction_bottom_at": "zone-boundary point k = (0.5, 0.5, 0)", "least_direct_gap_eV": 4.49, "sizes_of_the_largest_moments_within_atomic_spheres_μB": {"Cr": 2.4, "Cu": 0.82}}, "ground_state": {"method": "r²SCAN+U", "program": "dft", "energy_above_hull_meV_per_atom": 0, "band_gap_eV": 1.67, "magnetic_order": "ferrimagnetic", "kind_of_order_is_decided_in_this_method": false}, "notes_on_the_results": {"notes": ["Both edges belong to the majority spin.", "The valence bands are as high at the zone-boundary point k = (1, 0, 0), to within 0.01 eV.", "The remaining notes are on the crystal's structure and ground state.", "The magnetic order is undecided, since the lowest states are too close to rank with confidence."]}, "run_times": {"this_property": ["HSE06 single point with band energies (40 atoms, 15 k-points, bands at 6 k-points, spin-polarised): 1.9 min on 32 vCPUs (AMD EPYC)."]}}